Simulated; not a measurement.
{"title": "NH₃(g) → NH₂* + H*, at an atom of a step's edge and a top atom bonded to it (bare Si and bare C) on otherwise H-covered 4H-SiC(000-1) with bilayer steps", "sort": "dissociative adsorption", "process": "epitaxy on 4H-SiC from the vapour, or its doping, pretreatment or contamination", "equation": "NH₃(g) → NH₂* + H*", "surface": "H-covered 4H-SiC(000-1) with bilayer steps: the face that ends in C, with a strip of the top bilayer, four zigzag chains wide, that runs along ⟨11-20⟩ and repeats every eight. The slab is two atomic layers thinner between the strips. The site is at the edge that ends in atoms with one dangling bond each. At the other edge, a top atom of Si is bonded to the lower terrace, and one of C bears two H. The terraces are far narrower than an off-axis wafer's, and only one of the polytype's two sorts of bilayer is on top. Each dangling bond bears H, except at the reacting site. The site is an atom of a step's edge and a top atom bonded to it (Si and C), which are bare. What it costs to uncover a site isn't counted. In the equation, * marks a group on the surface.", "molecules": ["ammonia"], "series": [{"series": "dissociative adsorption, as the site changes (reaction: NH₃(g) → NH₂* + H*; crystal: 4H-SiC; face: (000-1) with bilayer steps; cover of the other sites: H)", "what_changes": "the site", "here": "at an atom of a step's edge and a top atom bonded to it (bare Si and bare C)"}, {"series": "dissociative adsorption, as the reaction changes (crystal: 4H-SiC; face: (000-1) with bilayer steps; cover of the other sites: H; at an atom of a step's edge and a top atom bonded to it (bare Si and bare C))", "what_changes": "the reaction", "here": "NH₃(g) → NH₂* + H*"}, {"series": "dissociative adsorption, as the face changes (reaction: NH₃(g) → NH₂* + H*; crystal: 4H-SiC; cover of the other sites: H; site: an atom of a step's edge and a top atom bonded to it)", "what_changes": "the face", "here": "(000-1) with bilayer steps, at an atom of a step's edge and a top atom bonded to it (bare Si and bare C)"}], "method": {"slab": "The slab has 6 atomic layers, and was built at the bulk's r²SCAN+rVV10 lattice constants. Its lowest two layers are held, as is the underside's ending of H. The top's reconstruction and cover were chosen, and weren't tested against others. For this record DFT relaxed all but the 96 held atoms of the slab's 230 (Si₈₀C₈₀H₇₀), in a periodic cell of 12.30 by 21.30 Å at 90° (2.62 nm²) that is 20 Å high.", "dft": "Plane-wave PAW DFT in our DFT code, with a cutoff of 510 eV (around which the plane waves fade out), the single k-point (0.25, 0.25), Gaussian smearing of 0.02 eV and a dipole correction. Each gas is one molecule in a box, at the same cutoff. Structures were converged on r²SCAN+rVV10's own forces, to 0.03 eV/Å unless a doubt says otherwise, by our optimiser, in which a learned potential only chooses the next point. Each energy is then a single point with a search for lower electronic states, magnetic ones included. The values in HSE06-D3(BJ), rev-vdW-DF2, RPBE and ωB97M-V are such single points on r²SCAN+rVV10's structures, and not those methods' own minima or saddles. RPBE has no dispersion term, so can put a state that dispersion binds, as it does a large adsorbed molecule, far too high.", "search": "Paths were searched with the potential PET-MAD (PET-MAD-S 1.6, learned from r²SCAN without spin), with D3(BJ) added. From 2 choices of reacting atoms it relaxed 100 poses with the bonds half made, tried to climb from 14 of them to saddles, and drove the bonds from 10 other starts, and found 11 paths, repeats included. The choices were of these sorts: NH₂ goes to the Si atom and H to the C atom; NH₂ goes to the C atom and H to the Si atom. One of the lowest paths was then tried in DFT. Each saddle has a negative curvature in DFT, and was followed down on both sides. A lower path, or another reaction altogether, may exist. Any barrier between the gas and the path's start wasn't searched for in DFT.", "zero_point_terms": "They are harmonic, from the vibrations of 14 atoms at and around the reacting bonds, with all the others held. Each is for r²SCAN+rVV10's own states, and needn't suit a method whose value is between others.", "warnings": "The optimiser's points go through the program's interface for dynamics, which can warn of a trajectory's energy whenever the search jumps to an unrelated structure. A real change of electronic state at a given structure shows against its single point, and is then listed as a doubt."}, "known_errors": ["This sort of step missed our check against measurements. Against 3 measured activation energies of hydrides' and HCl's sticking on Si(001) and Ge(001), with zero-point terms added and the lowest of our mechanisms for each, r²SCAN+rVV10 was off by 0.33 eV on average (98% of their mean size), and too low in each. On the same structures the error was 0.26 eV (77%) in HSE06-D3(BJ), 0.21 eV (62%) in rev-vdW-DF2, 0.19 eV (57%) in RPBE. An apparent activation energy of sticking is only a rough measure of the saddle's energy from the gas.", "In 94 random steps of this kind, a second search with two to four times the tries found a path more than 0.1 eV lower, or one with no barrier, in 6, where barriers averaged 1.0 eV. Six slower ones hadn't ended, and neither search can find a mechanism that wasn't among its routes.", "On our structures, mostly of non-metals, VASP's single points repeated 133 of r²SCAN+rVV10's barriers to 0.008 eV on average (1% of their mean size), and 159 reaction energies to 0.012 eV (1%). A finer k-mesh moved such values by under 0.01 eV on average (under 1%), and by 0.17 eV at most.", "Energies are electronic ones, extrapolated to no smearing, with no zero-point, thermal or entropy terms and no spin–orbit coupling. They hold for this slab and coverage, and the slab's size wasn't varied for this case."], "reacting_bonds": {"site_and_mechanism": "NH₂ goes to the Si atom and H to the C atom", "bonds_to_form": ["N231–Si19", "H232–C2"], "bonds_to_break": ["N231–H232"]}, "outcome": "One saddle was found on the path.", "values": [{"quantity": "barrier", "definition": "The energy of the saddle less that of the path's start.", "eV": {"r²SCAN+rVV10": 0.55, "HSE06-D3(BJ)": 0.57, "rev-vdW-DF2": 0.51, "RPBE": 0.49, "ωB97M-V": 0.66}, "agreement": "The slab's 4 methods with dispersion span 0.15 eV, or 27% of r²SCAN+rVV10's value.", "zero_point_term_to_add_eV": {"r²SCAN+rVV10": -0.15}}, {"quantity": "saddle's energy from the gas", "definition": "The energy of the saddle less that of the reactants apart. It's negative where the saddle lies below the gas's level.", "eV": {"r²SCAN+rVV10": -0.9, "HSE06-D3(BJ)": -0.93, "rev-vdW-DF2": -0.78, "RPBE": -0.23, "ωB97M-V": -0.83}, "agreement": "The slab's 4 methods with dispersion agree on the sign, and span 0.15 eV, or 17% of r²SCAN+rVV10's value. RPBE, without dispersion, has the same sign as r²SCAN+rVV10.", "zero_point_term_to_add_eV": {"r²SCAN+rVV10": 0.0}}, {"quantity": "reverse barrier", "definition": "The energy of the saddle less that of the path's end.", "eV": {"r²SCAN+rVV10": 2.42, "HSE06-D3(BJ)": 2.42, "rev-vdW-DF2": 2.32, "RPBE": 2.29, "ωB97M-V": 2.6}, "agreement": "The slab's 4 methods with dispersion span 0.28 eV, or 12% of r²SCAN+rVV10's value.", "zero_point_term_to_add_eV": {"r²SCAN+rVV10": -0.08}}, {"quantity": "adsorption energy", "definition": "The energy of the path's start less that of the reactants apart. It's negative where the gas binds. In that state Si19–N231 formed already, though none of the step's bonds has parted. Only places near the reacting sites were searched.", "eV": {"r²SCAN+rVV10": -1.45, "HSE06-D3(BJ)": -1.5, "rev-vdW-DF2": -1.29, "RPBE": -0.72, "ωB97M-V": -1.49}, "agreement": "The slab's 4 methods with dispersion agree on the sign, and span 0.21 eV, or 14% of r²SCAN+rVV10's value. RPBE, without dispersion, has the same sign as r²SCAN+rVV10.", "zero_point_term_to_add_eV": {"r²SCAN+rVV10": 0.15}}, {"quantity": "reaction energy", "definition": "The energy of the path's end less that of the reactants apart. It's negative where the step releases energy. The product is the minimum in which this path ends, and may not be the lowest.", "eV": {"r²SCAN+rVV10": -3.32, "HSE06-D3(BJ)": -3.35, "rev-vdW-DF2": -3.1, "RPBE": -2.53, "ωB97M-V": -3.43}, "agreement": "The slab's 4 methods with dispersion agree on the sign, and span 0.33 eV, or 10% of r²SCAN+rVV10's value. RPBE, without dispersion, has the same sign as r²SCAN+rVV10.", "zero_point_term_to_add_eV": {"r²SCAN+rVV10": 0.08}}], "rate_constants": {"about": "log₁₀ of rates in s⁻¹ over one saddle at one site, by harmonic transition-state theory. Each takes its method's energies, and r²SCAN+rVV10's quantum vibrations of the atoms that the zero-point terms cover, with those under 50 cm⁻¹ raised to that. The spread is that of the methods with dispersion. It isn't the whole error, since tunnelling, other paths, anharmonic motion and the other atoms' entropy are left out. None is given where a barrier is too low for the theory, or from a molecule that the method binds by under 3kT. They haven't been checked against measurements, and aren't rates of growth or etching.", "tables": [{"of": "From the gas over the saddle. It's for a free site and an ideal gas at 1 Torr, and holds while adsorbed molecules mostly desorb again. None is given where they would mostly fill the site.", "rates": [{"celsius": 1350, "log10_per_second": {"r²SCAN+rVV10": null, "HSE06-D3(BJ)": null, "rev-vdW-DF2": 4.6, "RPBE": 2.9, "ωB97M-V": 4.7}}, {"celsius": 1600, "log10_per_second": {"r²SCAN+rVV10": 4.7, "HSE06-D3(BJ)": 4.8, "rev-vdW-DF2": 4.4, "RPBE": 2.9, "ωB97M-V": 4.5}, "spread_in_decades": 0.4}]}, {"of": "From the path's start over the saddle. The molecule can desorb instead, so this doesn't rank gases by how readily they react.", "rates": [{"celsius": 1100, "log10_per_second": {"r²SCAN+rVV10": 11.4, "HSE06-D3(BJ)": 11.3, "rev-vdW-DF2": 11.5, "RPBE": 11.6, "ωB97M-V": 10.9}, "spread_in_decades": 0.6}, {"celsius": 1350, "log10_per_second": {"r²SCAN+rVV10": 11.6, "HSE06-D3(BJ)": 11.6, "rev-vdW-DF2": 11.7, "RPBE": 11.8, "ωB97M-V": 11.3}, "spread_in_decades": 0.4}, {"celsius": 1600, "log10_per_second": {"r²SCAN+rVV10": 11.8, "HSE06-D3(BJ)": 11.8, "rev-vdW-DF2": 11.9, "RPBE": 12.0, "ωB97M-V": 11.5}, "spread_in_decades": 0.4}]}, {"of": "Backwards from the path's end over the saddle.", "rates": [{"celsius": 1100, "log10_per_second": {"r²SCAN+rVV10": 4.2, "HSE06-D3(BJ)": 4.2, "rev-vdW-DF2": 4.6, "RPBE": 4.6, "ωB97M-V": 3.5}, "spread_in_decades": 1.1}, {"celsius": 1350, "log10_per_second": {"r²SCAN+rVV10": 5.5, "HSE06-D3(BJ)": 5.5, "rev-vdW-DF2": 5.8, "RPBE": 5.9, "ωB97M-V": 5.0}, "spread_in_decades": 0.8}, {"celsius": 1600, "log10_per_second": {"r²SCAN+rVV10": 6.5, "HSE06-D3(BJ)": 6.5, "rev-vdW-DF2": 6.8, "RPBE": 6.8, "ωB97M-V": 6.0}, "spread_in_decades": 0.8}]}]}, "states": {"about": "All of these are r²SCAN+rVV10's, unless a key names another method. An atom's number is its place in the cell, and a bonded neighbour is any atom within about 1.3 times the sum of the covalent radii, which at a saddle can be a mere contact. Energies count from the surface before the step, with any arriving gas far away. An imaginary wavenumber is from DFT's curvature along a direction that the optimiser's model gave, so its size is a lower limit. Stiff vibrations are the harmonic ones above 1300 cm⁻¹, of the atoms around the reacting bonds alone. A slab's gap and edges are those of the whole thin slab at its k-points, surface states and underside included, so they aren't the material's own. Those points omit Γ, so they can overstate even the slab's gap, and serve only to compare states. Where a molecule has no bound empty level, its LUMO is a state of its box. The dipole is the whole cell's, and is positive where its positive end is on top.", "in_order": [{"state": "the surface before the step", "is": "a minimum", "stiff_vibrations_per_cm": [2123, 3047], "bonded_neighbours_Å": {"C2": "Si19 1.74, Si18 1.82, Si22 1.85", "Si19": "C2 1.74, C3 1.83, C47 1.83"}, "bader_charges_e": {"C2": -2.78, "Si19": 2.72}, "gap_eV": {"r²SCAN+rVV10": 2.13, "HSE06-D3(BJ)": 2.8}, "band_edges_from_the_vacuum_eV": {"r²SCAN+rVV10": {"highest_filled": -4.41, "lowest_empty": -2.27}, "HSE06-D3(BJ)": {"highest_filled": -4.8, "lowest_empty": -2.0}}, "dipole_e_Å": 2.28}, {"state": "the arriving gas", "is": "a molecule of NH₃", "lengths_Å": {"N231–H232": 1.01}, "stiff_vibrations_per_cm": [1670, 1671, 3473, 3592, 3595], "bonded_neighbours_Å": {"N231": "H232 1.01, H233 1.01, H234 1.01", "H232": "N231 1.01"}, "bader_charges_e": {"N231": -1.05, "H232": 0.35}, "homo_lumo_gap_eV": {"r²SCAN+rVV10": 6.23, "HSE06-D3(BJ)": 6.76}}, {"state": "the path's start", "is": "a minimum", "energy_eV": -1.45, "lengths_Å": {"N231–Si19": 1.94, "H232–C2": 2.74, "N231–H232": 1.02}, "stiff_vibrations_per_cm": [1619, 1625, 2034, 3005, 3378, 3483, 3501], "bonded_neighbours_Å": {"C2": "Si19 1.76, Si18 1.81, Si22 1.82", "Si19": "C2 1.76, C3 1.85, C47 1.88, N231 1.94", "N231": "H234 1.02, H233 1.02, H232 1.02, Si19 1.94", "H232": "N231 1.02"}, "bader_charges_e": {"C2": -2.85, "Si19": 2.94, "N231": -1.3, "H232": 0.44, "sum over the atoms from the gas": 0.0}, "gap_eV": {"r²SCAN+rVV10": 2.78, "HSE06-D3(BJ)": 3.34}, "dipole_e_Å": 2.61}, {"state": "the saddle", "is": "a saddle", "energy_eV": -0.9, "lengths_Å": {"N231–Si19": 1.86, "H232–C2": 1.59, "N231–H232": 1.26}, "angles_deg": {"H232–N231–Si19": 72, "N231–H232–C2": 126}, "imaginary_wavenumber_per_cm": 1410, "stiff_vibrations_per_cm": [1432, 1520, 1696, 2064, 3006, 3487, 3587], "bonded_neighbours_Å": {"C2": "Si19 1.81, Si18 1.83, Si22 1.84", "Si19": "C2 1.81, C3 1.85, C47 1.85, N231 1.86, H232 1.89", "N231": "H234 1.01, H233 1.01, H232 1.26, Si19 1.86", "H232": "N231 1.26, Si19 1.89"}, "bader_charges_e": {"C2": -2.71, "Si19": 2.96, "N231": -1.41, "H232": 0.41, "sum over the atoms from the gas": -0.19}, "gap_eV": {"r²SCAN+rVV10": 3.27, "HSE06-D3(BJ)": 3.87}, "dipole_e_Å": 2.57}, {"state": "the path's end", "is": "a minimum", "energy_eV": -3.32, "lengths_Å": {"N231–Si19": 1.72, "H232–C2": 1.1, "N231–H232": 2.95}, "stiff_vibrations_per_cm": [1560, 2106, 3007, 3008, 3570, 3666], "bonded_neighbours_Å": {"C2": "H232 1.10, Si19 1.86, Si18 1.86, Si22 1.87", "Si19": "N231 1.72, C3 1.86, C2 1.86, C47 1.91", "N231": "H234 1.01, H233 1.01, Si19 1.72", "H232": "C2 1.10"}, "bader_charges_e": {"C2": -2.2, "Si19": 3.0, "N231": -1.57, "H232": 0.01, "sum over the atoms from the gas": -0.79}, "gap_eV": {"r²SCAN+rVV10": 3.29, "HSE06-D3(BJ)": 3.9}, "dipole_e_Å": 2.5}]}, "structures": {"about": "Positions in Å of the reacting groups and the atoms that hold them, with the vacuum along +z. The slab is periodic in its plane, so two bonded atoms may be printed a cell apart. The minima and saddles are r²SCAN+rVV10's.", "the path's start": "C2 4.61 9.75 13.16; C3 7.69 9.76 13.12; Si18 3.13 8.91 12.55; Si19 6.09 9.04 12.51; Si22 4.61 11.47 12.57; C47 6.16 8.86 10.65; N231 6.18 7.30 13.37; H232 5.60 7.42 14.20; H233 7.13 7.07 13.64; H234 5.80 6.53 12.81", "the saddle": "C2 4.61 9.74 13.15; C3 7.69 9.76 13.11; Si18 3.11 8.91 12.52; Si19 6.12 9.01 12.47; Si22 4.60 11.49 12.58; C47 6.16 8.86 10.63; N231 5.91 7.60 13.66; H232 5.19 8.56 14.06; H233 6.71 7.29 14.20; H234 5.31 6.82 13.44", "the path's end": "C2 4.60 9.75 13.12; C3 7.70 9.75 13.12; Si18 3.07 8.88 12.51; Si19 6.15 8.87 12.58; Si22 4.61 11.52 12.51; C47 6.15 8.87 10.67; N231 6.15 7.38 13.45; H232 4.60 9.76 14.22; H233 6.99 6.84 13.58; H234 5.32 6.83 13.57"}, "run_times": ["relaxations with the learned potential PET-MAD and D3(BJ) (230 atoms): 66 s on 8 vCPUs (AMD EPYC).", "search for the step's paths with the learned potential PET-MAD and D3(BJ) (234 atoms): 5,900 s on 16 vCPUs (AMD EPYC).", "r²SCAN+rVV10 relaxation in our DFT code, with the learned potential PET-MAD choosing the steps, 2 runs (230 to 234 atoms): 98 to 131 s each on 16 vCPUs (AMD EPYC).", "r²SCAN+rVV10 single point in our DFT code, with a search for lower electronic states, 5 runs (230 to 234 atoms): 159 to 207 s each on 16 vCPUs (AMD EPYC, Intel Xeon).", "r²SCAN+rVV10 relaxation of a molecule in our DFT code, with the learned potential PET-MAD choosing the steps (4 atoms): 12 s on 8 vCPUs (AMD EPYC).", "r²SCAN+rVV10 single point of a molecule in our DFT code, with a search for lower electronic states (4 atoms): 13 s on 8 vCPUs (AMD EPYC).", "r²SCAN+rVV10 search for saddles and their ends in our DFT code, with the learned potential PET-MAD choosing the steps (234 atoms): 928 s on 16 vCPUs (AMD EPYC).", "rev-vdW-DF2 single point of a molecule in our DFT code, with a search for lower electronic states (4 atoms): 10 s on 8 vCPUs (AMD EPYC).", "RPBE single point of a molecule in our DFT code, with a search for lower electronic states (4 atoms): 6 s on 8 vCPUs (AMD EPYC).", "HSE06-D3(BJ) single point of a molecule in our DFT code, with a search for lower electronic states (4 atoms): 11 s on 8 vCPUs (AMD EPYC).", "ωB97M-V single point of a molecule in our DFT code, with a search for lower electronic states (4 atoms): 32 s on 8 vCPUs (AMD EPYC).", "rev-vdW-DF2 single point in our DFT code, with a search for lower electronic states (230 atoms): 123 s on 16 vCPUs (AMD EPYC).", "RPBE single point in our DFT code, with a search for lower electronic states (230 atoms): 94 s on 16 vCPUs (Intel Xeon).", "HSE06-D3(BJ) single point in our DFT code, with a search for lower electronic states (230 atoms): 25 s on one H200.", "ωB97M-V single point in our DFT code, with a search for lower electronic states (230 atoms): 81 s on one H200.", "rev-vdW-DF2 single points on 3 structures in our DFT code, with a search for lower electronic states (234 atoms): 306 s on 16 vCPUs (AMD EPYC).", "RPBE single points on 3 structures in our DFT code, with a search for lower electronic states (234 atoms): 333 s on 16 vCPUs (AMD EPYC).", "HSE06-D3(BJ) single points on 3 structures in our DFT code, with a search for lower electronic states (234 atoms): 69 s on one H200.", "ωB97M-V single points on 3 structures in our DFT code, with a search for lower electronic states (234 atoms): 200 s on one H200.", "r²SCAN+rVV10 force constants by finite differences in our DFT code, 4 runs (230 to 234 atoms): 1,166 to 3,512 s each on 16 vCPUs (AMD EPYC).", "r²SCAN+rVV10 force constants by finite differences in our DFT code (4 atoms): 40 s on 8 vCPUs (AMD EPYC)."]}